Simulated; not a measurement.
{"formula": "ZnMnSnF6", "space_group": "P-31c", "property": "infrared spectrum", "method": {"name": "r²SCAN+U (U = 1.7 eV on Mn), from the harmonic vibrations at Γ and the Born charges, with those charges from Berry phases, and with the electronic permittivity in HSE06", "program": "dft", "known_error": "In our tests of r²SCAN on 200 measured infrared and Raman lines of 41 crystals, half of the frequencies were within 1.6% and nine in ten within 7%, soft ones worst, but no intensity was compared with a measurement; none of those tests was on a magnet."}, "notes": ["In our tests HSE06's electronic permittivity was 5% below the measured one in MnO, and 7 to 25% below PBEsol+U's in four oxides.", "By symmetry, the optical modes are 3A1g + 8Eg, seen in Raman spectra alone; 5A2u + 9Eu, seen in infrared spectra alone; and 4A1u + 5A2g, seen in neither.", "Only a few kinds of bond are examined in naming a mode's motion, so it may also stretch others.", "The lines are at their harmonic, transverse frequencies. Stability away from Γ wasn't calculated. Intensities are areas, averaged over directions and for a mole of the formula as it's written. A relative one has the largest as 100, and is null where symmetry forbids the line. Brackets give the direction of the field that is absorbed. Only the main shares of the kinetic energy are given.", "The values leave out spin–orbit coupling.", "The remaining notes are on the crystal's structure and ground state.", "In our tests on five chlorides and bromides, the gap in r²SCAN with a U was up to 1.5 eV too narrow. We have tested no fluoride, whose gap may be several eV too narrow.", "r²SCAN+U can choose the wrong magnetic order, or give one to a crystal that really has none."], "caution": "Some of these results are doubtful; see the notes after them.", "structure": {"cell": {"a": 5.462, "c": 10.104}, "sites": [["Zn", "2c", "1/3", "2/3", 0.25], ["Mn", "2d", "2/3", "1/3", 0.25], ["Sn", "2b", 0, 0, 0], ["F", "12i", 0.0118, 0.3645, 0.1401]], "relaxed_in": "r²SCAN+U (U = 1.7 eV on Mn)", "starting_structure": "a calculated one from the Alexandria database"}, "values": {"infrared_active_lines": 14, "strongest_line_cm-1": 310, "its_intensity_km_per_mol": 833, "total_intensity_km_per_mol": 2960, "highest_polar_longitudinal_frequency_cm-1": 451, "lines": [{"frequency_cm-1": 56, "symmetry": "A2u (∥ c)", "relative_intensity": 0, "raman_active": false, "kinetic_energy": "F 84%"}, {"frequency_cm-1": 69, "symmetry": "Eu (⊥ c)", "relative_intensity": 81, "raman_active": false, "kinetic_energy": "Sn 48%, F 47%"}, {"frequency_cm-1": 76, "symmetry": "Eu (⊥ c)", "relative_intensity": 4, "raman_active": false, "kinetic_energy": "Sn 87%"}, {"frequency_cm-1": 78, "symmetry": "Eg", "relative_intensity": null, "raman_active": true, "kinetic_energy": "F 47%, Zn 29%, Mn 24%"}, {"frequency_cm-1": 85, "symmetry": "A2g", "relative_intensity": null, "raman_active": false, "kinetic_energy": "F 54%, Zn 42%"}, {"frequency_cm-1": 95, "symmetry": "Eu (⊥ c)", "relative_intensity": 0, "raman_active": false, "kinetic_energy": "F 87%"}, {"frequency_cm-1": 100, "symmetry": "A2g", "relative_intensity": null, "raman_active": false, "kinetic_energy": "Mn 63%, Zn 19%, F 18%"}, {"frequency_cm-1": 106, "symmetry": "A2u (∥ c)", "relative_intensity": 39, "raman_active": false, "kinetic_energy": "Sn 43%, F 32%, Mn 22%"}, {"frequency_cm-1": 117, "symmetry": "A2u (∥ c)", "relative_intensity": 17, "raman_active": false, "kinetic_energy": "Zn 40%, F 29%, Mn 22%"}, {"frequency_cm-1": 121, "symmetry": "Eg", "relative_intensity": null, "raman_active": true, "kinetic_energy": "F 95%"}, {"frequency_cm-1": 127, "symmetry": "A1u", "relative_intensity": null, "raman_active": false, "kinetic_energy": "Sn 55%, F 45%"}, {"frequency_cm-1": 139, "symmetry": "A1u", "relative_intensity": null, "raman_active": false, "kinetic_energy": "F 59%, Sn 41%"}, {"frequency_cm-1": 152, "symmetry": "Eu (⊥ c)", "relative_intensity": 0, "raman_active": false, "kinetic_energy": "F 90%"}, {"frequency_cm-1": 174, "symmetry": "Eu (⊥ c)", "relative_intensity": 41, "raman_active": false, "kinetic_energy": "F 59%, Mn 16%, Zn 16%"}, {"frequency_cm-1": 178, "symmetry": "Eg", "relative_intensity": null, "raman_active": true, "kinetic_energy": "F 82%"}, {"frequency_cm-1": 196, "symmetry": "A1g", "relative_intensity": null, "raman_active": true, "kinetic_energy": "F 100%"}, {"frequency_cm-1": 203, "symmetry": "A2g", "relative_intensity": null, "raman_active": false, "kinetic_energy": "F 70%, Zn 21%"}, {"frequency_cm-1": 213, "symmetry": "Eu (⊥ c)", "relative_intensity": 0, "raman_active": false, "kinetic_energy": "Zn 35%, F 33%, Mn 29%"}, {"frequency_cm-1": 225, "symmetry": "Eg", "relative_intensity": null, "raman_active": true, "kinetic_energy": "Zn 40%, Mn 36%, F 24%"}, {"frequency_cm-1": 237, "symmetry": "Eu (⊥ c)", "relative_intensity": 4, "raman_active": false, "kinetic_energy": "F 98%"}, {"frequency_cm-1": 242, "symmetry": "Eg", "relative_intensity": null, "raman_active": true, "kinetic_energy": "F 98%", "motion": "stretches Zn–F"}, {"frequency_cm-1": 262, "symmetry": "Eg", "relative_intensity": null, "raman_active": true, "kinetic_energy": "F 99%", "motion": "stretches Mn–F"}, {"frequency_cm-1": 270, "symmetry": "A2u (∥ c)", "relative_intensity": 65, "raman_active": false, "kinetic_energy": "F 36%, Zn 32%, Mn 28%", "motion": "stretches Zn–F and Mn–F"}, {"frequency_cm-1": 310, "symmetry": "Eu (⊥ c)", "relative_intensity": 100, "raman_active": false, "kinetic_energy": "F 73%", "motion": "stretches Zn–F and Mn–F"}, {"frequency_cm-1": 316, "symmetry": "Eg", "relative_intensity": null, "raman_active": true, "kinetic_energy": "F 71%, Mn 18%", "motion": "stretches Mn–F and Zn–F"}, {"frequency_cm-1": 321, "symmetry": "Eu (⊥ c)", "relative_intensity": 3, "raman_active": false, "kinetic_energy": "F 69%, Mn 21%", "motion": "stretches Mn–F"}, {"frequency_cm-1": 324, "symmetry": "A2g", "relative_intensity": null, "raman_active": false, "kinetic_energy": "F 86%", "motion": "stretches Mn–F and Zn–F"}, {"frequency_cm-1": 327, "symmetry": "A2u (∥ c)", "relative_intensity": 0, "raman_active": false, "kinetic_energy": "F 87%", "motion": "stretches Mn–F and Zn–F"}, {"frequency_cm-1": 367, "symmetry": "Eg", "relative_intensity": null, "raman_active": true, "kinetic_energy": "F 84%", "motion": "stretches Zn–F and Mn–F"}, {"frequency_cm-1": 381, "symmetry": "A1g", "relative_intensity": null, "raman_active": true, "kinetic_energy": "F 100%", "motion": "stretches Mn–F"}, {"frequency_cm-1": 385, "symmetry": "A1u", "relative_intensity": null, "raman_active": false, "kinetic_energy": "F 99%", "motion": "stretches Mn–F"}, {"frequency_cm-1": 416, "symmetry": "A1u", "relative_intensity": null, "raman_active": false, "kinetic_energy": "F 97%", "motion": "stretches Zn–F"}, {"frequency_cm-1": 424, "symmetry": "A1g", "relative_intensity": null, "raman_active": true, "kinetic_energy": "F 100%", "motion": "stretches Zn–F"}, {"frequency_cm-1": 434, "symmetry": "A2g", "relative_intensity": null, "raman_active": false, "kinetic_energy": "F 72%, Mn 15%", "motion": "stretches Zn–F and Mn–F"}]}, "ground_state": {"method": "r²SCAN+U", "program": "dft", "energy_above_hull_meV_per_atom": 60, "magnetic_order": "ferromagnetic", "kind_of_order_is_decided_in_this_method": false}, "notes_on_the_results": {"notes": ["The second strongest line, at 69 cm⁻¹, is 81% as strong as the strongest, so a small error could make them change places.", "The Born charges, as means over directions and each element's atoms, are 2.40 for Zn, 2.43 for Mn, 3.24 for Sn and −1.34 for F. A line's dipole needn't follow from the mean Born charges, since their principal values run from −2.31 to −0.64 for F.", "The remaining notes are on the crystal's structure and ground state.", "The magnetic order is undecided, since the lowest states are too close to rank with confidence.", "The gap depends on the order: in r²SCAN+U and on the same k-points, another state, with opposed spins and no net moment, has a gap that is 0.27 eV wider."]}, "run_times": {"this_property": ["r²SCAN+U finite-difference Γ-point phonons with their ground state (18 atoms, 48 k-points, spin-polarised): 85 s on 16 vCPUs (AMD EPYC).", "r²SCAN+U single point with Berry-phase polarisation (18 atoms, 75 k-points, spin-polarised): 16 s on 4 vCPUs (AMD EPYC).", "r²SCAN+U single point with Berry-phase polarisation, 9 runs (18 atoms, 75 k-points, spin-polarised): 11 to 23 s each on 16 vCPUs (AMD EPYC), summing to 2.9 min.", "HSE06 single point (18 atoms, 12 k-points, spin-polarised): 19 s on 16 vCPUs (AMD EPYC).", "HSE06 DFPT permittivity and Born charges with their ground state (18 atoms, 12 k-points, further k-points of its own for the field's response, spin-polarised): 3.0 min on 16 vCPUs (AMD EPYC).", "Together these used 2.0 vCPU-hours."]}}